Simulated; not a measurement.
{"formula": "Ba4Ag3Ge20", "space_group": "Pm-3n", "property": "relaxed structure and ground state", "method": {"name": "r²SCAN+D4", "program": "dft", "in_general": "The crystal is relaxed with density functional theory in a plane-wave PAW code, using r²SCAN+D4, with spin. That is r²SCAN, a meta-GGA functional, with the D4 correction for dispersion forces. DFT starts from a learned potential's guess (PET-MAD or PET-OMat) where that lies near the starting structure, and from the starting structure too where the guess goes far. A few collinear magnetic orders are tried wherever a moment survives, and the relaxation keeps the starting symmetry unless such an order lowers it. All this is at 0 K, for perfectly ordered crystals, without zero-point energy, spin–orbit coupling or a Hubbard U. D4 adds an attraction between pairs of atoms, whose strength goes by their elements, their numbers of neighbours and their estimated charges, and a term for triples. For many elements the pairs' strength can change abruptly with the number of neighbours, which put steps of up to 40 meV per atom in the energies of their measured crystals as we scaled the cells. Such steps turned up with Be, Na, Mg, K, Ca, Cr, Mn, Fe, Co, Ni, Rb, Sr, Tc, Ru, Pd, In, Sn, Cs, Ba, Eu, Re, Os, Tl and Pb, though seldom with some of them. Smaller ones, of up to about 7 meV per atom, also turned up with some of the other elements, most often Mo and W."}, "notes": ["The dispersion term of r²SCAN+D4 can change abruptly with an atom's number of neighbours. As we scaled measured crystals' cells, this put steps of up to 10 meV per atom in the energies of some with Ba. We didn't check this crystal or its elements' references for such a step. One could make its cell and energy wrong."], "structure": {"cell": {"a": 10.896}, "sites": [["Ba", "2a", 0, 0, 0], ["Ba", "6c", 0.25, 0, 0.5], ["Ag", "6d", 0.25, 0.5, 0], ["Ge", "16i", 0.1829, 0.1829, 0.1829], ["Ge", "24k", 0, 0.1153, 0.3063]], "relaxed_in": "r²SCAN+D4", "starting_structure": "a calculated one from the Materials Project", "before_relaxation": {"space_group": "Pm-3n", "cell": {"a": 11.02}, "sites": [["Ba", "2a", 0, 0, 0], ["Ba", "6c", 0.25, 0, 0.5], ["Ag", "6d", 0.25, 0.5, 0], ["Ge", "16i", 0.1829, 0.1829, 0.1829], ["Ge", "24k", 0, 0.1152, 0.3073]]}}, "values": {"volume_Å3_per_atom": 23.96, "density_g_per_cm3": 5.97, "formation_energy_eV_per_atom": -0.296, "band_gap_eV": 0.0, "magnetic_order": "none"}, "notes_on_the_results": {"notes": ["Relaxed Ba₄Ag₃Ge₂₀: space group Pm-3n, 54 atoms in the primitive cell, 23.96 Å³ per atom, 5.97 g/cm³", "Neighbours: Ba1 has 20 Ge (8 at 3.45 and 12 at 3.57 Å). Ba2 has 20 Ge (8 at 3.67, 8 at 4.06 and 4 at 4.24 Å) and 4 Ag at 3.85 Å. Ag has 4 Ge at 2.57 Å and 4 Ba at 3.85 Å. Ge1 has 4 Ge (3 at 2.51 and 1 at 2.53 Å), 4 Ba (1 at 3.45 and 3 at 4.06 Å) and 3 Ag at 4.06 Å [9 more Ge at 3.99 to 4.10 Å]. Ge2 has 3 Ge at 2.51 Å, 1 Ag at 2.57 Å and 4 Ba (1 at 3.57, 2 at 3.67 and 1 at 4.24 Å) [11 more Ge at 4.04 to 4.22 Å].", "Formation energy: −0.296 eV per atom, from bcc Ba (space group Im-3m), fcc Ag (space group Fm-3m) and Ge (space group Fd-3m).", "Magnetism: no moments survive from a start with parallel spins.", "Band gap (r²SCAN+D4): none, so it is a metal. Its Fermi level lies about 0.1 eV below a gap of about 0.4 eV, with 2 holes between them for every 54 atoms. The density of states at the Fermi level, averaged over about 0.1 eV, is 0.31 per eV per atom."]}, "run_times": {"this_calculation": ["The learned potential PET-MAD, first guess at the structure, which DFT may not use (54 atoms): 9 s on 4 vCPUs (AMD EPYC).", "r²SCAN+D4 single point, 4 runs (54 atoms): from 21 s (32 k-points, light settings) to 49 s (3×3×3 k-mesh, spin-polarised) on 16 vCPUs, summing to 2.2 min.", "r²SCAN+D4 relaxation (54 atoms, 32 k-points, 6 steps): 41 s on 16 vCPUs (AMD EPYC).", "r²SCAN+D4 single point with band energies (54 atoms, 54 k-points, bands at 19 k-points): 39 s on 16 vCPUs (AMD EPYC).", "Together these used 57 vCPU-minutes."]}}